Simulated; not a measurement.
{"formula": "Fe6GaGe", "space_group": "P4/mmm", "property": "electric field gradients and quadrupole couplings", "method": {"name": "r²SCAN", "program": "dft", "known_error": "In our tests on 74 crystals, none a known magnet or with a U, 83 quadrupole couplings lay typically 10% from the measured ones, but small ones can be far off, and in four salts with nearly degenerate d orbitals Fe's Mössbauer splittings were mostly 1.6 to 3 times too large."}, "notes": ["The gradients are for atoms at rest. Vzz is the tensor's principal value of largest size. A coupling is the size of eQVzz/h, for the isotope's tabulated quadrupole moment Q (Stone, IAEA, INDC(NDS)-0833, 2021). A site's number counts its element's sites in the structure's order.", "The gradients are those of the magnetic state, whose order, uneven filling of the orbitals or slight distortion can give a site a gradient or an asymmetry that the structure's symmetry forbids. Where it makes a site's atoms differ, the largest is given. An NQR line leaves out the hyperfine field of that order, which would split it.", "The remaining notes are on the crystal's structure and ground state.", "r²SCAN can give a metal moments that are too large, or that the real one lacks, and can choose the wrong order."], "caution": "Some of these results are doubtful; see the notes after them.", "structure": {"cell": {"a": 3.649, "c": 7.276}, "sites": [["Fe", "1a", 0, 0, 0], ["Fe", "1b", 0, 0, 0.5], ["Fe", "4i", 0, 0.5, 0.2503], ["Ga", "1c", 0.5, 0.5, 0], ["Ge", "1d", 0.5, 0.5, 0.5]], "relaxed_in": "r²SCAN", "starting_structure": "a guess, made by putting other elements into another crystal's structure, and relaxing or resizing it with learned potentials"}, "values": {"sites": {"Fe1": {"Vzz_1e21_V_per_m2": -5.56, "asymmetry": 0.0}, "Fe2": {"Vzz_1e21_V_per_m2": -6.34, "asymmetry": 0.0}, "Fe3": {"Vzz_1e21_V_per_m2": -6.04, "asymmetry": 0.0}, "Ga": {"Vzz_1e21_V_per_m2": 0.07, "asymmetry": 0.0, "Vzz_axis": "along c", "isotope": "69Ga", "quadrupole_coupling_size_MHz": 0.281, "highest_NQR_line_MHz": 0.14}, "Ge": {"Vzz_1e21_V_per_m2": 0.12, "asymmetry": 0.0, "isotope": "73Ge", "quadrupole_coupling_size_MHz": 0.549, "highest_NQR_line_MHz": 0.091}}}, "ground_state": {"method": "r²SCAN", "program": "dft", "energy_above_hull_meV_per_atom": 0, "magnetic_order": "ferromagnetic"}, "notes_on_the_results": {"notes": ["By Löwdin's projections, Ga's p orbital along the axis of Vzz holds 0.96 electrons, and the two across it 0.96 each on average. These counts move charge from anions to cations, so they compare only between sites with like neighbours, and to about 0.03 electron. In our tests an imbalance of under 0.2 electron followed the gradient poorly.", "At Fe1, Fe2, Fe3 and Ge, a coarser mesh of k-points may change the gradient by up to a quarter, or by 0.04 × 10²¹ V/m² where it is small.", "The remaining notes are on the crystal's structure and ground state.", "Learned potentials relaxed some other structures of this formula and put them higher, and DFT didn't calculate them, so one may still be lower."]}, "run_times": {"this_property": ["r²SCAN single point with electric field gradients, 2 runs (8 atoms, spin-polarised): 30 s (1,960 k-points) and 54 s (3,872 k-points) on 16 vCPUs (AMD EPYC).", "r²SCAN single point (8 atoms, 968 k-points, spin-polarised): 81 s on 4 vCPUs (AMD EPYC).", "Together these used 28 vCPU-minutes."]}}